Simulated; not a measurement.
{"formula": "C13H17NO3", "space_group": "Cc", "property": "effective masses", "method": {"name": "r²SCAN+rVV10 without spin–orbit coupling or phonons, as the bare bands' conductivity masses, averaged over each edge's carriers at 300 K", "program": "The DFT code and BoltzTraP2 26.3.1"}, "notes": ["A carrier's mass is the harmonic mean over directions.", "The distance to the next band is the least at one k-point, among the states within 0.1 eV of the edge.", "A density-of-states mass gives the effective density of states at 300 K, and can lie under the conductivity mass where a band isn't parabolic.", "Values are capped at 50 mₑ. A heavier mass is only rough, and the interpolation's noise can make it far too light.", "The remaining notes are on the crystal's structure and ground state.", "In a crystal of molecules, the gap in r²SCAN+rVV10 was typically 35 to 45% narrower than by G₀W₀ in our tests."], "caution": "The crystal's structure or ground state is in some doubt; see the notes after the results.", "values": {"electron_mass_mₑ": 7.1, "electron_masses_by_direction_mₑ": {"at 18° from [10−1]": 4.1, "along b": 8.1, "at 8° from [101]": 18}, "electron_density_of_states_mass_mₑ": 5.7, "effective_density_of_conduction_states_at_300_K_per_cm3": 3.4e+20, "conduction_bottom_at": "Γ", "distance_to_the_next_conduction_band_eV": 0.01, "hole_mass_mₑ": 47, "hole_masses_by_direction_mₑ": {"at 10° from a": 29, "at 10° from the normal to the ab plane": "over 50", "along b": "over 50"}, "hole_density_of_states_mass_mₑ": 20, "effective_density_of_valence_states_at_300_K_per_cm3": 2.3e+21, "valence_top_at": "Γ", "distance_to_the_next_valence_band_eV": 0.0}, "structure": {"cell": {"a": 14.759, "b": 9.381, "c": 9.51, "beta": 115.12}, "sites": [["C", "4a", 0, 0.0196, 0], ["C", "4a", 0.0191, 0.1677, 0.9604], ["C", "4a", 0.0972, 0.2745, 0.5415], ["C", "4a", 0.1651, 0.2457, 0.4631], ["C", "4a", 0.1868, 0.3533, 0.3806], ["C", "4a", 0.2035, 0.1094, 0.4652], ["C", "4a", 0.2439, 0.3244, 0.2994], ["C", "4a", 0.2594, 0.0802, 0.3823], ["C", "4a", 0.2795, 0.1872, 0.2986], ["C", "4a", 0.3168, 0.3134, 0.9494], ["C", "4a", 0.4172, 0.2412, 0.0138], ["C", "4a", 0.4448, 0.1795, 0.784], ["C", "4a", 0.4862, 0.2684, 0.933], ["H", "4a", 0.0178, 0.1752, 0.8453], ["H", "4a", 0.0546, 0.4324, 0.6247], ["H", "4a", 0.0919, 0.202, 0.0484], ["H", "4a", 0.1196, 0.2064, 0.645], ["H", "4a", 0.1579, 0.4596, 0.3799], ["H", "4a", 0.1902, 0.0257, 0.533], ["H", "4a", 0.2586, 0.4092, 0.2344], ["H", "4a", 0.263, 0.2477, 0.9708], ["H", "4a", 0.2882, -0.0262, 0.3842], ["H", "4a", 0.2889, 0.3387, 0.8262], ["H", "4a", 0.3248, 0.4143, 1.011], ["H", "4a", 0.324, 0.164, 0.2352], ["H", "4a", 0.3675, 0.2081, 0.7096], ["H", "4a", 0.4488, 0.0661, 0.8111], ["H", "4a", 0.4895, 0.199, 0.7192], ["H", "4a", 0.4632, 0.2604, 0.4673], ["H", "4a", 0.4904, 0.4428, 0.7925], ["O", "4a", 0.104, 0.4202, 0.583], ["O", "4a", 0.4399, 0.1546, 0.1192], ["O", "4a", 0.5005, 0.4895, 0.1274], ["N", "4a", 0.4832, 0.418, 0.8922]], "relaxed_in": "r²SCAN+rVV10", "starting_structure": "a measured one from the Crystallography Open Database"}, "ground_state": {"method": "r²SCAN+rVV10", "program": "dft", "energy_above_hull_meV_per_atom": 148, "magnetic_order": "none"}, "notes_on_the_results": {"notes": ["Holes, whose edge lies at Γ: 29.2 mₑ at 10° from a, 58 at 10° from the normal to the ab plane and 82 along b, with a harmonic mean of 47.2. Their density-of-states mass, with all bands and valleys, is 20.3 mₑ. At the edge's own wavevector, the next band lies 0.06 eV lower. Among the states within 0.1 eV of the edge, that vertical distance falls to zero.", "The remaining notes are on the crystal's structure and ground state.", "The crystal's relaxation moved far from the starting structure.", "Its volume ends 10% smaller than in the measured structure from which it began. The calculation leaves out thermal and zero-point expansion."], "on_the_method": {"known_error": "We have no test on crystals of molecules or on bands as narrow as its electrons' and holes', whose masses depend strongly on the functional, and whose real carriers often hop as small polarons."}}, "run_times": {"this_property": ["r²SCAN+rVV10 single point with band energies, 6 runs (68 atoms, 18 k-points): from 14 s (bands at 1 k-point) to 3.6 min (bands at 320 k-points) on 16 vCPUs (Intel Xeon), summing to 8.5 min.", "BoltzTraP2, band interpolation and Boltzmann transport (68 atoms, 8 bands, 240 irreducible k-points): 4 s on 4 vCPUs (Intel Xeon).", "Together these used 2.3 vCPU-hours."]}}